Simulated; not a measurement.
{"formula": "RbIO4", "space_group": "I4_1/a", "property": "point defect", "of": {"defect": "Cl on O's site"}, "method": {"name": "r²SCAN supercell at one k-point, searched from several starting structures in PBEsol, corrected for its size, and set against HSE06's band edges", "program": "VASP 6.6.1, with our DFT code for the band edges and the permittivity, and pydefect 0.10.1 for the correction"}, "notes": ["Charges from +1 to −1 were calculated, in a supercell of 60 atoms whose images lie 11.4 Å apart. There, at one mean-value k-point, away from Γ, VASP relaxed ten defect structures with PBEsol, and then, with r²SCAN, the best at each charge that the defect held. A relaxation stops, often at its first step in the second functional, once it is predicted to gain under 4 meV more in the first or 8 meV in the second, and that gain is counted. One that runs out of steps may have up to 50 meV left. The size correction (after Kumagai and Oba) uses a static permittivity of 4.9 to 5.6 by axis.", "The remaining notes are on the crystal's structure and ground state.", "The gap in r²SCAN is typically 20 to 30% too narrow, by our tests."], "caution": "Some of these results are doubtful; see the notes after them.", "structure": {"origin_choice": 2, "cell": {"a": 5.954, "c": 12.894}, "sites": [["Rb", "4a", 0, 0.25, 0.125], ["I", "4b", 0, 0.25, 0.625], ["O", "16f", 0.1263, 0.0386, 0.7027]], "relaxed_in": "r²SCAN", "starting_structure": "a measured one from the Crystallography Open Database"}, "values": {"host_band_gap_eV": 4.57, "stable_charges": [1, 0, -1], "transition_levels": [{"charges": "+1/0", "above_valence_band_eV": 2.55, "below_conduction_band_eV": 2.02}, {"charges": "0/-1", "above_valence_band_eV": 2.58, "below_conduction_band_eV": 1.98}], "formation_energy_with_fermi_level_at_valence_band_top_eV": {"+1": -0.27, "0": 2.28, "-1": 4.86}, "formation_energy_with_fermi_level_in_mid_gap_eV": 2.01, "growth_for_these_energies": {"chemical_potentials_from_elements_at_0_K_eV": {"Cl": -1.2, "O": 0.0}, "in_equilibrium_with": ["the phases into which the crystal would decompose, in its place", "Cl₂ gas at 1000 K and 1 bar"]}, "unpaired_electrons": {"+1": 0, "0": 1, "-1": 0}, "capture_of_a_carrier": {"charge_before": 0, "captures": "hole", "zero_phonon_line_eV": 2.55, "relaxation_energy_eV": 1.66, "mean_phonon_energy_meV": 25, "huang_rhys_factor": 66.5, "classical_barrier_to_nonradiative_capture_eV": 0.12, "emission_peak_if_radiative_eV": 0.89, "emission_width_at_300_K_eV": 0.72}}, "ground_state": {"method": "r²SCAN", "program": "our DFT code", "energy_above_hull_meV_per_atom": 93, "magnetic_order": "none"}, "notes_on_the_results": {"notes": ["Aligned by the mean electrostatic potential, HSE06's valence-band top lies 0.85 eV below r²SCAN's, and its conduction-band bottom 0.45 eV above r²SCAN's, whose gap is 3.27 eV with the supercell's settings. These values leave out spin–orbit coupling, which hardly changes the ground state's gap. Unless it is said below, a deep level stays put while those edges move, so its depth changes by that edge's shift.", "At a charge of +1, it has 1 I at 2.33 Å and 2 Rb at 3.27 Å, where O had 1 I at 1.78 Å and 2 Rb at 2.91 to 2.98 Å, and one I atom has moved 0.8 Å away from the defect's site. At a charge of 0, with one unpaired electron and 91% of the atoms' spin on four O and one I, it has 1 I at 2.46 Å, 3 O at 2.95 to 3.00 Å and 2 Rb at 3.22 Å, where O had 1 I at 1.78 Å, 3 O at 2.88 to 2.93 Å and 2 Rb at 2.91 to 2.98 Å, and lies 0.3 Å off the site, and one I atom has moved 0.9 Å away from the defect's site. At a charge of −1, it has 1 I at 2.58 Å, 4 O at 2.94 to 3.14 Å and 2 Rb at 3.18 to 3.21 Å, where O had 1 I at 1.78 Å, 4 O at 2.88 to 3.22 Å and 2 Rb at 2.91 to 2.98 Å, and lies 0.3 Å off the site, and one I atom has moved 1.0 Å away from the defect's site.", "By these energies the crystal can't form from I₂ and O₂ at 1000 K and 1 bar (−1.06 eV for I and −1.10 eV for O), so, of the growths that its competing phases allow, the one that needs the least of those gases is taken, whether or not it is the best. These energies put the crystal 88 meV per atom above its competing phases of other formulas, so it is taken as level with them, which narrows the chemical potentials' range or fixes them.", "At a charge of 0 the defect can capture a hole from the valence-band top, which frees 2.55 eV. The atoms then move, by 5.4 amu^½ Å in mass-weighted distance, and give 1.66 eV to phonons, so the emission peaks at 0.89 eV. Of that relaxation, 0.25 eV is the correction for the cell's size, mostly for the ions' polarisation beyond it. The motion and its forces are only those within the cell. By the forces that set off that motion, the phonons' mean energy is 25 meV, and so the Huang–Rhys factor is 66. That makes the band 0.48 eV wide at half its height in the cold, and 0.72 eV at 300 K. The two states' parabolas cross 0.12 eV up, which is the classical barrier to capture without light. Any error in HSE06's gap passes into these energies. Stiff modes rule the phonons' mean energy, so the Huang–Rhys factor is a lower bound. The hole is taken from its band's edge, though by this method it first traps itself in this crystal, by 1.09 eV, which would lower the zero-phonon line by as much. In our tests in GaN, this method's emission peaks were 0.15 to 0.9 eV too low.", "With the Fermi level less than 0.27 eV above the valence-band top its energy is below zero, so it would form until it had pushed the Fermi level back. No growth is in equilibrium with so unstable a crystal. Its own atoms' chemical potentials are on average 0.09 eV higher than those that are used, and one element's may be many times that, which would shift the formation energies, but not the levels.", "The charge 0 is stable by only 0.02 eV, which is within this method's error, so it may not be stable at all. Only the nearest neighbours are listed, so longer bonds may be left out. HSE06 often makes so wide a gap too narrow, by a few tenths of an eV or, in the widest, by over 2 eV, so levels may lie further from one edge or both than is given, and one just inside the true gap may be missed. The edges' error also passes into the formation energies of charged states, and of those with a shallow or localised carrier."], "on_the_method": {"known_error": "Twenty donors' levels were 0.15 eV from measured ones on average, but the seven deeper than 0.1 eV were 0.4 off and the worst 1.4; formation energies were 0.5 eV off for Schottky and Frenkel pairs, nearly all in halides, and a like calculation of neutral oxygen vacancies was 0.8 eV off."}}, "run_times": {"this_property": ["Our DFT code, r²SCAN single point (12 atoms, 36 k-points): 10 s on 4 vCPUs (Intel Xeon).", "Our DFT code, HSE06 single point with band energies (12 atoms, 32 k-points, bands at 1 k-point): 41 s on 16 vCPUs (Intel Xeon).", "Our DFT code, r²SCAN single point with band energies (12 atoms, 75 k-points, bands at 4 k-points): 18 s on 4 vCPUs (Intel Xeon).", "Our DFT code, r²SCAN DFPT Γ-point phonons, permittivity and Born charges with their ground state (12 atoms, 36 k-points, further k-points of its own for the field's response): 31 s on 16 vCPUs (Intel Xeon).", "pydefect, finite-size charge corrections, 11 runs: 2 to 3 s each on 4 vCPUs (Intel Xeon), summing to 24 s.", "Its runs, timed or not, include those on the perfect crystal, and any on an element, but not those behind its hull of competing phases."]}}